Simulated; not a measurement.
{"formula": "Ce3Pb2Sn5", "space_group": "Cmmm", "property": "Bader charges", "method": {"name": "r²SCAN, with Bader's analysis of the density", "program": "our DFT code", "known_error": "In our tests on over 100 crystals, our DFT code's and VASP's mean charges of an element differed by 0.01 e in the median, and by about 0.3 e at most, in perchlorates, where our DFT code's match a calculation with all the electrons."}, "notes": ["Sites are numbered by element in the order of the structure's list, and are given only where an element's atoms differ by 0.05 e or more.", "A Bader charge is not an oxidation state: in a salt it's usually smaller, and in an alloy it also counts how the atoms share the space.", "Our own script averages the atoms' charges, and gives any maximum of the density on a bond between two like atoms of a non-metal or metalloid to those atoms.", "Electrons between the atoms, as in an electride, count as an atom's unless the density has a maximum there.", "The values leave out spin–orbit coupling.", "The remaining notes are on the crystal's structure and ground state.", "r²SCAN leaves the 4f electron of trivalent Ce at the Fermi level, which can make an insulator a metal. A partly filled 4f shell has several states in r²SCAN, and a calculation can end in one that is up to 0.1 eV per atom above the lowest.", "r²SCAN can give a metal moments that are too large, or that the real one lacks, and can choose the wrong order."], "caution": "The crystal's structure or ground state is in some doubt; see the notes after the results.", "values": {"mean_charges_e": {"Ce": 1.32, "Pb": -0.39, "Sn": -0.64}, "charges_of_unlike_sites_e": {"Sn1": -0.45, "Sn2": -0.53, "Sn3": -0.84}, "mean_basin_volumes_Å3": {"Ce": 23.1, "Pb": 30.1, "Sn": 30.8}}, "structure": {"cell": {"a": 4.539, "b": 26.238, "c": 4.762}, "sites": [["Ce", "2a", 0, 0, 0], ["Ce", "4i", 0, 0.1856, 0], ["Pb", "4j", 0, 0.0961, 0.5], ["Sn", "2c", 0.5, 0, 0.5], ["Sn", "4i", 0, 0.4068, 0], ["Sn", "4j", 0, 0.2878, 0.5]], "relaxed_in": "r²SCAN", "starting_structure": "a calculated one from the Open Quantum Materials Database"}, "ground_state": {"method": "r²SCAN", "program": "our DFT code", "energy_above_hull_meV_per_atom": 6, "magnetic_order": "ferromagnetic", "kind_of_order_is_decided_in_this_method": false}, "notes_on_the_results": {"notes": ["The remaining notes are on the crystal's structure and ground state.", "The magnetic order is undecided, since the lowest states are too close to rank with confidence."]}, "run_times": {"this_property": ["Our DFT code, r²SCAN single point with Bader charges (10 atoms, 480 k-points, spin-polarised): 3.7 min on 16 vCPUs (Intel Xeon)."]}}